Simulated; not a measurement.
{"formula": "Ti2NbC", "space_group": "R-3m", "property": "relaxed structure and formation energy", "method": {"name": "r²SCAN", "program": "dft", "known_error": "On alloys and other crystals with few anions or none in our tests, it missed measured formation enthalpies by 0.05 eV per atom and volumes by 1.5% on average. Its competing phases and elements may have used any of our builds. Put on one zero, their energies agreed within 0.13 meV per atom in nine of ten, but about one magnetic run in fifty ended in another state."}, "notes": ["A learned potential took the relaxation's first steps, and DFT finished it. No distortion of lower symmetry was looked for, except any that an order of spins or orbitals brings, so the crystal may be unstable against one.", "The hull is built from a list of measured and predicted phases of these elements, in the same method. Most of those were relaxed by a learned potential and then loosely by DFT, which in a few left the potential's cell as it was.", "In our tests the cohesive energies of 22 transition metals missed by 0.4 eV per atom on average, and a compound carries its elements' errors in proportion.", "The states at the Fermi level are averaged over about 0.1 eV.", "The formation energy is relative to ω-Ti (lower in r²SCAN than its usual form), bcc Nb and graphite.", "Our list of phases has no other structure of this formula, so none was compared."], "values": {"formation_energy_eV_per_atom": -0.466, "energy_above_hull_meV_per_atom": 99, "cohesive_energy_eV_per_atom": 6.32, "band_gap_eV": 0.0, "states_at_fermi_level_per_eV_per_atom": 1.02, "unenhanced_sommerfeld_coefficient_mJ_per_K2_per_mol_of_atoms": 2.4, "density_g_per_cm3": 5.79, "volume_Å3_per_atom": 14.39, "magnetic_order": "none", "dimensions_of_bonding": 3, "is_polar": false, "nearest_neighbours_Å": {"Ti–C": 2.11, "Nb–Nb": 3.01}, "neighbours": {"Ti": "3 C at 2.11 Å, 9 Ti (3 at 2.96 and 6 at 3.01 Å) and 3 Nb at 3.03 Å", "Nb": "6 Nb at 3.01 Å and 6 Ti at 3.03 Å [cuboctahedron]", "C": "6 Ti at 2.11 Å [CTi₆ octahedron]"}, "lowest_mixture_of_other_formulas": [{"formula": "Ti3C2", "space_group": "Fddd", "share_of_atoms": 0.625, "formation_energy_eV_per_atom": -0.903, "structure_is_from": "Alexandria"}, {"formula": "Nb", "share_of_atoms": 0.25}, {"formula": "Ti", "share_of_atoms": 0.125}], "energy_above_that_mixture_meV_per_atom": 99}, "structure": {"cell": {"a": 3.006, "c": 22.073}, "sites": [["Ti", "6c", 0, 0, 0.2209], ["Nb", "3a", 0, 0, 0], ["C", "3b", 0, 0, 0.5]], "relaxed_in": "r²SCAN", "before_relaxation": {"source": "a calculated one from the Alexandria database", "space_group": "R-3m", "cell": {"a": 3.013, "c": 22.135}, "sites": [["Ti", "6c", 0, 0, 0.2209], ["Nb", "3a", 0, 0, 0], ["C", "3b", 0, 0, 0.5]]}}, "notes_on_the_results": {"notes": ["Through its 3 C, Ti shares edges with 3 Ti, and corners with 9 Ti (Ti–C–Ti 91 to 180°). That count leaves out Nb.", "No lower state came from starting with parallel or opposed spins."]}, "run_times": {"relaxation_and_ground_state": ["The learned potential PET-MAD, first guess at the structure, which DFT may not use (4 atoms): 16 s on 4 vCPUs (AMD EPYC).", "r²SCAN single point, 12 runs: from 4 s (4 atoms, 784 k-points, light settings) to 15 s (8 atoms, 361 k-points, spin-polarised, light settings) on 4 vCPUs (AMD EPYC), summing to 95 s.", "r²SCAN single point, 3 runs (8 atoms, 392 k-points, spin-polarised, light settings): 5 to 10 s each on 16 vCPUs (AMD EPYC), summing to 24 s.", "r²SCAN relaxation (4 atoms, 722 k-points, 5 steps): 10 s on 4 vCPUs (AMD EPYC).", "r²SCAN relaxation (4 atoms, 4,624 k-points, 4 steps): 16 s on 16 vCPUs (Intel Xeon).", "r²SCAN single point with band energies (4 atoms, 784 k-points, bands at 438 k-points): 10 s on 4 vCPUs (AMD EPYC).", "Together these used 19 vCPU-minutes."]}}